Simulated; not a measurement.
{"formula": "AgPd(IO3)3", "space_group": "P-1", "property": "effective masses", "method": {"name": "r²SCAN without spin–orbit coupling or phonons, as the bare bands' conductivity masses, averaged over each edge's carriers at 300 K", "program": "The DFT code and BoltzTraP2 26.3.1"}, "notes": ["A carrier's mass is the harmonic mean over directions.", "The distance to the next band is the least at one k-point, among the states within 0.1 eV of the edge.", "A density-of-states mass gives the effective density of states at 300 K, and can lie under the conductivity mass where a band isn't parabolic.", "Spin–orbit coupling on its heavy atoms can change the masses markedly.", "Values are capped at 50 mₑ. A heavier mass is only rough, and the interpolation's noise can make it far too light.", "Coordinates of k are in the reciprocal axes of the conventional cell.", "The remaining notes are on the crystal's structure and ground state.", "r²SCAN puts Cu's and Ag's filled d levels too high, so such a compound's gap is typically 0.8 to 1.5 eV too narrow, and can close."], "caution": "Some of these results are doubtful; see the notes after them.", "structure": {"cell": {"a": 7.385, "b": 8.078, "c": 8.519, "alpha": 63.18, "beta": 76.7, "gamma": 82.74}, "sites": [["Ag", "2i", 0.3085, 0.164, 0.1635], ["Pd", "1a", 0, 0, 0], ["Pd", "1b", 0, 0, 0.5], ["I", "2i", 0.2588, 0.6448, 0.7632], ["I", "2i", 0.2815, 0.2054, 0.5992], ["I", "2i", 0.3045, 0.7114, 0.2145], ["O", "2i", 0.0817, 0.2222, 0.7703], ["O", "2i", 0.107, 0.861, 0.7236], ["O", "2i", 0.137, 0.2272, 0.438], ["O", "2i", 0.2198, 0.56, 0.0018], ["O", "2i", 0.2724, 0.9329, 0.014], ["O", "2i", 0.3253, 0.4466, 0.5065], ["O", "2i", 0.3319, 0.828, 0.3469], ["O", "2i", 0.4512, 0.3282, 0.8649], ["O", "2i", 0.4781, 0.764, 0.6874]], "relaxed_in": "r²SCAN", "starting_structure": "a measured one from the Crystallography Open Database"}, "values": {"electron_mass_mₑ": 4.8, "electron_masses_by_direction_mₑ": {"at 8° from a": 2.2, "at 2° from b": 6.2, "at 2° from the normal to the ab plane": "over 50"}, "electron_density_of_states_mass_mₑ": 5.6, "effective_density_of_conduction_states_at_300_K_per_cm3": 3.3e+20, "conduction_bottom_at": "zone-boundary point k = (0.5, 0, 0.5)", "distance_to_the_next_conduction_band_eV": 0.17, "hole_mass_mₑ": 11, "hole_masses_by_direction_mₑ": {"at 14° from [1−1−1]": 6.8, "at 20° from [1−11]": 12, "at 15° from [110]": 35}, "hole_density_of_states_mass_mₑ": 7.5, "effective_density_of_valence_states_at_300_K_per_cm3": 5.1e+20, "valence_top_at": "zone-boundary point k = (0, 0.5, 0)", "distance_to_the_next_valence_band_eV": 0.0}, "ground_state": {"method": "r²SCAN", "program": "dft", "energy_above_hull_meV_per_atom": 6, "magnetic_order": "none"}, "notes_on_the_results": {"notes": ["Electrons, whose edge lies at the zone-boundary point k = (0.5, 0, 0.5): 2.23 mₑ at 8° from a, 6.16 at 2° from b and 67 at 2° from the normal to the ab plane, with a harmonic mean of 4.79. Their density-of-states mass, with all bands and valleys, is 5.55 mₑ. At the edge's own wavevector, the next band lies 0.31 eV higher. Among the states within 0.1 eV of the edge, that vertical distance falls to about 0.17 eV.", "HSE06 puts the conduction bottom at zone-boundary point k = (0.5, 0, 0), so the electrons' masses may differ from these.", "The gap of these bands, 1.87 eV, is well under HSE06's with spin–orbit coupling, 3.26, so their edges may be other states than the real ones, or have other shapes."], "on_the_method": {"known_error": "We have no test on bands as narrow as its electrons' and holes', whose masses depend strongly on the functional, and whose real carriers often hop as small polarons."}}, "run_times": {"this_property": ["r²SCAN single point with band energies, 4 runs (28 atoms, 3×3×3 k-mesh): from 21 s (bands at 71 k-points) to 55 s (bands at 320 k-points) on 16 vCPUs (AMD EPYC), summing to 2.8 min.", "BoltzTraP2, band interpolation and Boltzmann transport (28 atoms, 8 bands, 325 irreducible k-points): 4 s on 4 vCPUs (Intel Xeon).", "Together these used 44 vCPU-minutes."]}}